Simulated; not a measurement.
{"series": "Core levels after a step on several surfaces: CoCp₂ dissociates at its bond to Cp", "what_changes": "the surface", "about": "These values are gathered from the members' own records, and the series may have further members that aren't given here. A pair of members is compared in the methods that have both. The methods disagree on it if two put it in opposite orders, each by more than any stated margin, and it's otherwise too close to tell if one is within that margin. Signs are counted likewise. A percentage is null where the mean size is within the margin. Agreement between methods doesn't show that they're right.", "quantities": [{"quantity": "Co 2p3/2 binding energy from the Fermi level, in eV", "methods_and_checks": ["Plane-wave PAW DFT in VASP 6.6.1, as the difference of total energies with and without a core hole, corrected on a surface for the hole's periodic images. Each functional takes the same structure, which r²SCAN+rVV10 in our DFT code relaxed, mostly from a learned potential's proposal. Each element's binding energies are tied to one measured line, so the functionals' agreement on their size shows little, and it's their changes between members that test them. The runs have a frozen core, and on our test molecules r²SCAN's 2p shifts of Al, Si, P and S were on average 6 to 7% larger than all-electron PySCF's, by up to 0.6 eV, and some metals' were off by as large a share or more. A small shift whose initial- and final-state parts nearly cancel can be off by a larger one. A member with unlike atoms of an element gives the sort that its note names. Unless the quantity names an element, that atom can be of another element from one member to the next, as the one that binds comes first. Outside metals each face has its own zero, its vacuum level, so a change of binding energy between faces includes that of their potentials, and spectra wouldn't show it as it stands. Members can differ in their site and coverage, and their own records have the known errors."], "members": [{"member": "bare Al(111)", "note": "2p3/2 of Co in C5H5Co, bonded to 5 C, and to 4 Al of the surface; its sort is unchecked against measurements", "r²SCAN": 778.49, "RPBE": 778.52, "PBEsol": 778.53}, {"member": "bare Mo(110)", "note": "2p3/2 of Co in C5H5Co, bonded to 5 C, and to 4 Mo of the surface; its sort is unchecked against measurements", "r²SCAN": 778.56, "RPBE": 778.6, "PBEsol": 778.63}, {"member": "bare W(110)", "note": "2p3/2 of Co in C5H5Co, bonded to 5 C, and to 4 W of the surface; its sort is unchecked against measurements", "r²SCAN": 778.67, "RPBE": 778.71, "PBEsol": 778.73}], "agreement": {"margin": 0.1, "all methods": {"on_each_member's_sign": {"agree": 3, "disagree": 0}, "on_each_pair's_order": {"agree": 1, "disagree": 0, "too_close_to_tell": 2}}, "RPBE against r²SCAN": {"on_each_member's_sign": {"agree": 3, "disagree": 0}, "on_each_pair's_order": {"agree": 2, "disagree": 0, "too_close_to_tell": 1}, "mean_difference": 0.0367, "mean_absolute_difference_as_percent_of_the_mean_size": 0.0, "mean_absolute_difference_in_changes_between_members_as_percent_of_their_mean_size": 5.6}, "PBEsol against r²SCAN": {"on_each_member's_sign": {"agree": 3, "disagree": 0}, "on_each_pair's_order": {"agree": 1, "disagree": 0, "too_close_to_tell": 2}, "mean_difference": 0.0567, "mean_absolute_difference_as_percent_of_the_mean_size": 0.0, "mean_absolute_difference_in_changes_between_members_as_percent_of_their_mean_size": 16.7}}}, {"quantity": "C 1s binding energy from the Fermi level, in eV", "methods_and_checks": ["Plane-wave PAW DFT in VASP 6.6.1, as the difference of total energies with and without a core hole, corrected on a surface for the hole's periodic images. Each functional takes the same structure, which r²SCAN+rVV10 in our DFT code relaxed, mostly from a learned potential's proposal. Each element's binding energies are tied to one measured line, so the functionals' agreement on their size shows little, and it's their changes between members that test them. The runs have a frozen core, and on our test molecules r²SCAN's 2p shifts of Al, Si, P and S were on average 6 to 7% larger than all-electron PySCF's, by up to 0.6 eV, and some metals' were off by as large a share or more. A small shift whose initial- and final-state parts nearly cancel can be off by a larger one. A member with unlike atoms of an element gives the sort that its note names. Unless the quantity names an element, that atom can be of another element from one member to the next, as the one that binds comes first. Outside metals each face has its own zero, its vacuum level, so a change of binding energy between faces includes that of their potentials, and spectra wouldn't show it as it stands. Members can differ in their site and coverage, and their own records have the known errors."], "members": [{"member": "bare Al(111)", "note": "1s of C in C5H5, bonded to H and 2 C, and to Al of the surface; its sort is unchecked against measurements", "r²SCAN": 284.25, "RPBE": 284.22, "PBEsol": 284.33}, {"member": "bare Mo(110)", "note": "1s of C in C5H5, bonded to H and 2 C, and to 2 Mo of the surface; its sort is unchecked against measurements", "r²SCAN": 284.27, "RPBE": 284.3, "PBEsol": 284.41}, {"member": "bare W(110)", "note": "1s of C in C5H5, bonded to H and 2 C, and to W of the surface; the mean of 2 at 283.66 and 2 at 284.21 in r²SCAN; its sort is unchecked against measurements", "r²SCAN": 283.93, "RPBE": 283.98, "PBEsol": 284.09}], "agreement": {"margin": 0.1, "all methods": {"on_each_member's_sign": {"agree": 3, "disagree": 0}, "on_each_pair's_order": {"agree": 2, "disagree": 0, "too_close_to_tell": 1}}, "RPBE against r²SCAN": {"on_each_member's_sign": {"agree": 3, "disagree": 0}, "on_each_pair's_order": {"agree": 2, "disagree": 0, "too_close_to_tell": 1}, "mean_difference": 0.0167, "mean_absolute_difference_as_percent_of_the_mean_size": 0.0, "mean_absolute_difference_in_changes_between_members_as_percent_of_their_mean_size": 23.5}, "PBEsol against r²SCAN": {"on_each_member's_sign": {"agree": 3, "disagree": 0}, "on_each_pair's_order": {"agree": 2, "disagree": 0, "too_close_to_tell": 1}, "mean_difference": 0.127, "mean_absolute_difference_as_percent_of_the_mean_size": 0.0, "mean_absolute_difference_in_changes_between_members_as_percent_of_their_mean_size": 23.5}}}, {"quantity": "shift from the substrate's own line, of a surface atom that the species has changed, in eV", "methods_and_checks": ["Plane-wave PAW DFT in VASP 6.6.1, as the difference of total energies with and without a core hole, corrected on a surface for the hole's periodic images. Each functional takes the same structure, which r²SCAN+rVV10 in our DFT code relaxed, mostly from a learned potential's proposal. Each element's binding energies are tied to one measured line, so the functionals' agreement on their size shows little, and it's their changes between members that test them. The runs have a frozen core, and on our test molecules r²SCAN's 2p shifts of Al, Si, P and S were on average 6 to 7% larger than all-electron PySCF's, by up to 0.6 eV, and some metals' were off by as large a share or more. A small shift whose initial- and final-state parts nearly cancel can be off by a larger one. A member with unlike atoms of an element gives the sort that its note names. Unless the quantity names an element, that atom can be of another element from one member to the next, as the one that binds comes first. Outside metals each face has its own zero, its vacuum level, so a change of binding energy between faces includes that of their potentials, and spectra wouldn't show it as it stands. Members can differ in their site and coverage, and their own records have the known errors."], "members": [{"member": "bare Al(111)", "note": "2p3/2 of surface Al bonded to 8 Al, and to Co of the species; the mean of 2 at -0.38 and 1 at 0.18 in r²SCAN; its sort is unchecked against measurements", "r²SCAN": -0.19, "RPBE": -0.13, "PBEsol": -0.11}, {"member": "bare Mo(110)", "note": "3d5/2 of surface Mo bonded to 10 Mo, and to 3 C of the species; its sort is unchecked against measurements", "r²SCAN": -0.11, "RPBE": -0.12, "PBEsol": -0.11}, {"member": "bare W(110)", "note": "4f7/2 of surface W bonded to 10 W, and to 2 C of the species; its sort is unchecked against measurements", "r²SCAN": -0.15, "RPBE": -0.14, "PBEsol": -0.13}], "agreement": {"margin": 0.1, "all methods": {"on_each_member's_sign": {"agree": 3, "disagree": 0}, "on_each_pair's_order": {"agree": 0, "disagree": 0, "too_close_to_tell": 3}}, "RPBE against r²SCAN": {"on_each_member's_sign": {"agree": 3, "disagree": 0}, "on_each_pair's_order": {"agree": 0, "disagree": 0, "too_close_to_tell": 3}, "mean_difference": 0.02, "mean_absolute_difference_as_percent_of_the_mean_size": 17.8, "mean_absolute_difference_in_changes_between_members_as_percent_of_their_mean_size": null}, "PBEsol against r²SCAN": {"on_each_member's_sign": {"agree": 3, "disagree": 0}, "on_each_pair's_order": {"agree": 0, "disagree": 0, "too_close_to_tell": 3}, "mean_difference": 0.0333, "mean_absolute_difference_as_percent_of_the_mean_size": 22.2, "mean_absolute_difference_in_changes_between_members_as_percent_of_their_mean_size": null}}}]}